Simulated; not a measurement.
{"formula": "VRh6Zn", "space_group": "P4/mmm", "property": "electric field gradients and quadrupole couplings", "method": {"name": "r²SCAN", "program": "dft", "known_error": "In our tests on 74 crystals, 83 quadrupole couplings of various elements lay typically 10% from the measured ones, and within 25% four times in five, though small ones can be far off."}, "notes": ["The gradients are for atoms at rest. Vzz is the tensor's principal value of largest size. A coupling is the size of eQVzz/h, for the isotope's tabulated quadrupole moment Q (Stone, IAEA, INDC(NDS)-0833, 2021). A site's number counts its element's sites in the structure's order."], "caution": "Some of these results are doubtful; see the notes after them.", "structure": {"cell": {"a": 3.781, "c": 7.584}, "sites": [["V", "1a", 0, 0, 0], ["Rh", "1c", 0.5, 0.5, 0], ["Rh", "1d", 0.5, 0.5, 0.5], ["Rh", "4i", 0, 0.5, 0.2428], ["Zn", "1b", 0, 0, 0.5]], "relaxed_in": "r²SCAN", "starting_structure": "a calculated one from the Alexandria database"}, "values": {"sites": {"V": {"Vzz_1e21_V_per_m2": 0.09, "asymmetry": 0.0, "Vzz_axis": "along c", "isotope": "51V", "quadrupole_coupling_size_MHz": 0.112, "highest_NQR_line_MHz": 0.024}, "Rh1": {"Vzz_1e21_V_per_m2": -4.44, "asymmetry": 0.0}, "Rh2": {"Vzz_1e21_V_per_m2": -1.12, "asymmetry": 0.0}, "Rh3": {"Vzz_1e21_V_per_m2": -2.12, "asymmetry": 0.79}, "Zn": {"Vzz_1e21_V_per_m2": 1.09, "asymmetry": 0.0, "isotope": "67Zn", "quadrupole_coupling_size_MHz": 3.21, "highest_NQR_line_MHz": 0.964}}}, "ground_state": {"method": "r²SCAN", "program": "dft", "energy_above_hull_meV_per_atom": 28, "magnetic_order": "none"}, "notes_on_the_results": {"notes": ["By Löwdin's projections, V's d orbitals hold 3.77 electrons, and dxy + dx²−y² − (dxz + dyz)/2 − dz² is +0.03, with z along the axis of Vzz. These counts move charge from anions to cations, so they compare only between sites with like neighbours, and to about 0.03 electron. A positive imbalance makes Vzz more positive, but uneven p orbitals, which aren't counted, often outweigh it.", "At Rh1, Rh2, Rh3 and Zn, a coarser mesh of k-points may change the gradient by up to a quarter, or by 0.04 × 10²¹ V/m² where it is small."]}, "run_times": {"this_property": ["r²SCAN single point with electric field gradients (8 atoms, 3,584 k-points): 25 s on 16 vCPUs (Intel Xeon).", "r²SCAN single point with electric field gradients (8 atoms, 1,690 k-points): 41 s on 4 vCPUs (Intel Xeon).", "r²SCAN single point (8 atoms, 810 k-points): 53 s on 4 vCPUs (Intel Xeon).", "Together these used 13 vCPU-minutes."]}}